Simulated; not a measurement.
{"formula": "Ca2ZnPN", "space_group": "P2_1/m", "property": "relaxed structure and formation energy", "method": {"name": "r²SCAN", "program": "dft", "known_error": "On compounds other than oxides and halides in our tests, it missed measured formation enthalpies by 0.06 eV per atom and volumes by 1.6% on average. Its competing phases and elements may have used any of our builds. Put on one zero, their energies agreed within 0.13 meV per atom in nine of ten, but about one magnetic run in fifty ended in another state."}, "notes": ["A learned potential took the relaxation's first steps, and DFT finished it. No distortion of lower symmetry was looked for, except any that an order of spins or orbitals brings, so the crystal may be unstable against one.", "The hull is built from a list of measured and predicted phases of these elements, in the same method. Most of those were relaxed by a learned potential and then loosely by DFT, which in a few left the potential's cell as it was.", "A label such as Ca1 counts that element's sites, in the structure's order.", "The formation energy is relative to fcc Ca, hcp Zn, black P (measured enthalpies usually start from red P or else from white P, which lies higher) and N₂ molecules.", "Our list of phases has no other structure of this formula, so none was compared.", "The gap in r²SCAN is typically 20 to 30% too narrow, by our tests."], "values": {"formation_energy_eV_per_atom": -1.055, "energy_above_hull_meV_per_atom": 16, "cohesive_energy_eV_per_atom": 3.82, "band_gap_eV": 1.18, "gap_is_direct": false, "least_direct_gap_eV": 1.64, "density_g_per_cm3": 3.38, "volume_Å3_per_atom": 18.71, "magnetic_order": "none", "dimensions_of_bonding": 3, "is_polar": false, "nearest_neighbours_Å": {"Zn–N": 1.91, "Ca–N": 2.32, "Zn–P": 2.32}, "neighbours": {"Ca1": "2 N at 2.47 Å (100° apart), 3 P (1 at 3.06 and 2 at 3.07 Å) and 3 Zn (2 at 3.08 and 1 at 3.14 Å) [1 more P at 3.61 Å]", "Ca2": "3 N (1 at 2.32 and 2 at 2.53 Å), 2 P at 3.10 Å and 3 Zn (2 at 3.10 and 1 at 3.17 Å) [1 more P at 3.55 Å]", "Zn": "1 N at 1.91 Å and 2 P at 2.32 Å [ZnNP₂ trigonal plane]", "P": "2 Zn at 2.32 Å (108° apart) and 5 Ca (1 at 3.06, 2 at 3.07 and 2 at 3.10 Å)", "N": "1 Zn at 1.91 Å and 5 Ca (1 at 2.32, 2 at 2.47 and 2 at 2.53 Å)"}, "shortest_distances_of_other_pairs_Å": {"Ca–Ca": 3.28, "Zn–Zn": 3.77}, "lowest_mixture_of_other_formulas": [{"formula": "Ca3PN", "space_group": "Pnma", "share_of_atoms": 0.363, "formation_energy_eV_per_atom": -1.247, "structure_is_by_analogy": true}, {"formula": "Ca2PN3", "space_group": "Cmce", "share_of_atoms": 0.255, "formation_energy_eV_per_atom": -1.33, "structure_is_from": "the Materials Project"}, {"formula": "Ca2ZnP2", "space_group": "Cmc2_1", "share_of_atoms": 0.212, "formation_energy_eV_per_atom": -1.159, "structure_is_by_analogy": true}, {"formula": "Ca4Zn51", "space_group": "R-3", "share_of_atoms": 0.17, "formation_energy_eV_per_atom": -0.196, "structure_is_from": "the Materials Project"}], "energy_above_that_mixture_meV_per_atom": 16}, "structure": {"cell": {"a": 6.582, "b": 3.768, "c": 7.902, "beta": 107.37}, "sites": [["Ca", "2e", 0.1739, 0.25, 0.3755], ["Ca", "2e", 0.194, 0.25, 0.9657], ["Zn", "2e", 0.5264, 0.25, 0.7457], ["P", "2e", 0.6902, 0.25, 0.3029], ["N", "2e", 0.8301, 0.25, 0.8271]], "relaxed_in": "r²SCAN", "before_relaxation": {"source": "a calculated one from the Alexandria database", "space_group": "P2_1/m", "cell": {"a": 6.645, "b": 3.786, "c": 7.951, "beta": 107.3}, "sites": [["Ca", "2e", 0.1724, 0.25, 0.3758], ["Ca", "2e", 0.1929, 0.25, 0.9648], ["Zn", "2e", 0.5258, 0.25, 0.7449], ["P", "2e", 0.6935, 0.25, 0.304], ["N", "2e", 0.8308, 0.25, 0.827]]}}, "notes_on_the_results": {"notes": ["Through its 3 P and 2 N, Ca1 shares edges with 8 Ca and 1 Zn, and corners with 4 Ca (Ca–N/P–Ca 150 to 176°) and 6 Zn. Through its 2 P and 3 N, Ca2 shares edges with 8 Ca and 1 Zn, and corners with 4 Ca (Ca–N/P–Ca 150 to 176°) and 5 Zn. Through its 2 P and 1 N, Zn shares edges with 2 Ca, and corners with 11 Ca and 2 Zn (Zn–P–Zn 108°).", "No moments survive from a start with parallel spins.", "The band gap is indirect, from Γ to a point near k = (0.32, 0.5, −0.22). The least direct gap lies at a point near k = (0.04, 0, −0.13). Here k is in the reciprocal axes of the conventional cell."]}, "run_times": {"relaxation_and_ground_state": ["The learned potential PET-MAD, first guess at the structure, which DFT may not use (10 atoms): 13 s on 4 vCPUs (Intel Xeon).", "r²SCAN single point, 2 runs (10 atoms): 12 s (50 k-points, spin-polarised) and 19 s (200 k-points) on 4 vCPUs (AMD EPYC).", "r²SCAN relaxation (10 atoms, 50 k-points, 5 steps): 12 s on 4 vCPUs (AMD EPYC).", "r²SCAN single point with band energies (10 atoms, 50 k-points, bands at 121 k-points): 7 s on 16 vCPUs (AMD EPYC).", "r²SCAN single point with band energies, 3 runs (10 atoms, 50 k-points): from 6 s (bands at 20 k-points) to 10 s (bands at 24 k-points) on 4 vCPUs (AMD EPYC), summing to 22 s.", "Together these used 7.1 vCPU-minutes."]}}